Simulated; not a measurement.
{"formula": "C14H14IN3O3S", "space_group": "P-1", "property": "electric field gradients and quadrupole couplings", "method": {"name": "r²SCAN+rVV10", "program": "dft", "known_error": "In our tests on 74 crystals, 83 quadrupole couplings of various elements lay typically 10% from the measured ones, and within 25% four times in five, though small ones can be far off."}, "notes": ["The gradients are for atoms at rest. Vzz is the tensor's principal value of largest size. A coupling is the size of eQVzz/h, for the isotope's tabulated quadrupole moment Q (Stone, IAEA, INDC(NDS)-0833, 2021). A site's number counts its element's sites in the structure's order.", "Spin–orbit coupling is left out, which can move the gradients at and beside I. In our tests it moved some heavy elements' by next to nothing, and Bi's in Bi₂Se₃ by over half.", "Our tests had no ²H, and no ¹⁴N in a molecule. Where water or a CH₃, NH₃ or NH₄ group turns, a measured coupling is an average, and can be far smaller.", "The remaining notes are on the crystal's structure and ground state.", "In a crystal of molecules, the gap in r²SCAN+rVV10 was typically 35 to 45% narrower than by G₀W₀ in our tests."], "caution": "Some of these results are doubtful; see the notes after them.", "values": {"sites": {"C1": {"Vzz_1e21_V_per_m2": 3.18, "asymmetry": 0.12}, "C2": {"Vzz_1e21_V_per_m2": 3.49, "asymmetry": 0.09}, "C3": {"Vzz_1e21_V_per_m2": 3.21, "asymmetry": 0.58}, "C4": {"Vzz_1e21_V_per_m2": 2.4, "asymmetry": 0.39}, "C5": {"Vzz_1e21_V_per_m2": 3.25, "asymmetry": 0.08}, "C6": {"Vzz_1e21_V_per_m2": -2.27, "asymmetry": 0.26}, "C7": {"Vzz_1e21_V_per_m2": -2.97, "asymmetry": 0.9}, "C8": {"Vzz_1e21_V_per_m2": 1.91, "asymmetry": 0.48}, "C9": {"Vzz_1e21_V_per_m2": 2.97, "asymmetry": 0.22}, "C10": {"Vzz_1e21_V_per_m2": 3.34, "asymmetry": 0.2}, "C11": {"Vzz_1e21_V_per_m2": 2.84, "asymmetry": 0.91}, "C12": {"Vzz_1e21_V_per_m2": -2.92, "asymmetry": 0.9}, "C13": {"Vzz_1e21_V_per_m2": 1.69, "asymmetry": 0.42}, "C14": {"Vzz_1e21_V_per_m2": 3.19, "asymmetry": 0.19}, "H1": {"Vzz_1e21_V_per_m2": 2.88, "asymmetry": 0.06, "isotope": "2H", "quadrupole_coupling_size_MHz": 0.199, "highest_NQR_line_MHz": 0.153}, "H2": {"Vzz_1e21_V_per_m2": 2.87, "asymmetry": 0.04, "isotope": "2H", "quadrupole_coupling_size_MHz": 0.199, "highest_NQR_line_MHz": 0.151}, "H3": {"Vzz_1e21_V_per_m2": 2.69, "asymmetry": 0.07, "isotope": "2H", "quadrupole_coupling_size_MHz": 0.186, "highest_NQR_line_MHz": 0.143}, "H4": {"Vzz_1e21_V_per_m2": 2.83, "asymmetry": 0.07, "isotope": "2H", "quadrupole_coupling_size_MHz": 0.196, "highest_NQR_line_MHz": 0.15}, "H5": {"Vzz_1e21_V_per_m2": 2.84, "asymmetry": 0.08, "isotope": "2H", "quadrupole_coupling_size_MHz": 0.196, "highest_NQR_line_MHz": 0.151}, "H6": {"Vzz_1e21_V_per_m2": 2.9, "asymmetry": 0.05, "isotope": "2H", "quadrupole_coupling_size_MHz": 0.2, "highest_NQR_line_MHz": 0.153}, "H7": {"Vzz_1e21_V_per_m2": 2.74, "asymmetry": 0.08, "isotope": "2H", "quadrupole_coupling_size_MHz": 0.189, "highest_NQR_line_MHz": 0.146}, "H8": {"Vzz_1e21_V_per_m2": 2.73, "asymmetry": 0.06, "isotope": "2H", "quadrupole_coupling_size_MHz": 0.188, "highest_NQR_line_MHz": 0.144}, "H9": {"Vzz_1e21_V_per_m2": 2.86, "asymmetry": 0.06, "isotope": "2H", "quadrupole_coupling_size_MHz": 0.197, "highest_NQR_line_MHz": 0.151}, "H10": {"Vzz_1e21_V_per_m2": 2.73, "asymmetry": 0.07, "isotope": "2H", "quadrupole_coupling_size_MHz": 0.189, "highest_NQR_line_MHz": 0.145}, "H11": {"Vzz_1e21_V_per_m2": 2.78, "asymmetry": 0.09, "isotope": "2H", "quadrupole_coupling_size_MHz": 0.192, "highest_NQR_line_MHz": 0.148}, "H12": {"Vzz_1e21_V_per_m2": 2.79, "asymmetry": 0.08, "isotope": "2H", "quadrupole_coupling_size_MHz": 0.193, "highest_NQR_line_MHz": 0.149}, "H13": {"Vzz_1e21_V_per_m2": 2.7, "asymmetry": 0.06, "isotope": "2H", "quadrupole_coupling_size_MHz": 0.187, "highest_NQR_line_MHz": 0.143}, "H14": {"Vzz_1e21_V_per_m2": 2.94, "asymmetry": 0.09, "isotope": "2H", "quadrupole_coupling_size_MHz": 0.203, "highest_NQR_line_MHz": 0.157}, "O1": {"Vzz_1e21_V_per_m2": -14.9, "asymmetry": 0.11, "isotope": "17O", "quadrupole_coupling_size_MHz": 9.24, "highest_NQR_line_MHz": 2.76}, "O2": {"Vzz_1e21_V_per_m2": 12.0, "asymmetry": 0.12, "isotope": "17O", "quadrupole_coupling_size_MHz": 7.4, "highest_NQR_line_MHz": 2.21}, "O3": {"Vzz_1e21_V_per_m2": 12.1, "asymmetry": 0.13, "isotope": "17O", "quadrupole_coupling_size_MHz": 7.52, "highest_NQR_line_MHz": 2.25}, "N1": {"Vzz_1e21_V_per_m2": -6.75, "asymmetry": 0.74, "isotope": "14N", "quadrupole_coupling_size_MHz": 3.34, "highest_NQR_line_MHz": 3.12}, "N2": {"Vzz_1e21_V_per_m2": 2.53, "asymmetry": 0.28, "isotope": "14N", "quadrupole_coupling_size_MHz": 1.25, "highest_NQR_line_MHz": 1.03}, "N3": {"Vzz_1e21_V_per_m2": -9.34, "asymmetry": 0.03, "isotope": "14N", "quadrupole_coupling_size_MHz": 4.62, "highest_NQR_line_MHz": 3.49}, "S": {"Vzz_1e21_V_per_m2": 3.2, "asymmetry": 0.22, "isotope": "33S", "quadrupole_coupling_size_MHz": 5.36, "highest_NQR_line_MHz": 2.7}, "I": {"Vzz_1e21_V_per_m2": 181, "asymmetry": 0.03, "Vzz_axis": "towards a neighbouring N", "isotope": "127I", "quadrupole_coupling_size_MHz": 3004, "highest_NQR_line_MHz": 901}}}, "structure": {"cell": {"a": 7.672, "b": 7.934, "c": 12.562, "alpha": 77.8, "beta": 88.14, "gamma": 84.48}, "sites": [["C", "2i", 0.0272, 0.4159, 0.3072], ["C", "2i", 0.0565, 0.2808, 0.3971], ["C", "2i", 0.0963, 0.7244, 0.2145], ["C", "2i", 0.1066, 0.5667, 0.3037], ["C", "2i", 0.1627, 0.2973, 0.4817], ["C", "2i", 0.2119, 0.581, 0.3884], ["C", "2i", 0.2222, 0.4825, 0.0115], ["C", "2i", 0.2322, 0.6381, 0.9404], ["C", "2i", 0.2423, 0.4489, 0.479], ["C", "2i", 0.2495, 0.9543, 0.7871], ["C", "2i", 0.332, 0.6452, 0.8429], ["C", "2i", 0.3956, 0.3354, 0.9002], ["C", "2i", 0.4143, 0.4855, 0.8251], ["C", "2i", 0.4443, 0.795, 0.6695], ["H", "2i", -0.002, 0.1606, 0.4022], ["H", "2i", 0.0544, 0.5946, 0.7594], ["H", "2i", 0.109, 0.9558, 0.7734], ["H", "2i", 0.1456, 0.4749, 0.0859], ["H", "2i", 0.1611, 0.7511, 0.9614], ["H", "2i", 0.185, 0.1896, 0.5505], ["H", "2i", 0.3021, 0.0626, 0.7319], ["H", "2i", 0.2659, 0.971, 0.8701], ["H", "2i", 0.3254, 0.4595, 0.5449], ["H", "2i", 0.3885, 0.7165, 0.6196], ["H", "2i", 0.4424, 0.927, 0.6228], ["H", "2i", 0.456, 0.2121, 0.8871], ["H", "2i", 0.4192, 0.2542, 0.3131], ["H", "2i", 0.4889, 0.4773, 0.7517], ["O", "2i", 0.0087, 0.7438, 0.1327], ["O", "2i", 0.2233, 0.8958, 0.4289], ["O", "2i", 0.4823, 0.769, 0.3448], ["N", "2i", 0.2005, 0.8442, 0.2366], ["N", "2i", 0.3028, 0.333, 0.9931], ["N", "2i", 0.3443, 0.7943, 0.7698], ["S", "2i", 0.2935, 0.7865, 0.3565], ["I", "2i", 0.2559, 0.09, 0.1118]], "relaxed_in": "r²SCAN+rVV10", "starting_structure": "a measured one from the Crystallography Open Database"}, "ground_state": {"method": "r²SCAN+rVV10", "program": "dft", "energy_above_hull_meV_per_atom": 273, "magnetic_order": "none"}, "notes_on_the_results": {"notes": ["By Löwdin's projections, I's p orbital along the axis of Vzz holds 0.78 electrons, and the two across it 1.96 each on average. These counts move charge from anions to cations, so they compare only between sites with like neighbours, and to about 0.03 electron. In our tests such counts followed large changes of a gradient, but not always those of about 10%.", "Where the asymmetry is near 1, Vzz's sign and axis say little."]}, "run_times": {"this_property": ["r²SCAN+rVV10 single point with electric field gradients (72 atoms, 60 k-points): 57 s on 16 vCPUs (Intel Xeon).", "r²SCAN+rVV10 single point (72 atoms, 60 k-points): 1.7 min on 16 vCPUs (Intel Xeon).", "Together these used 42 vCPU-minutes."]}}